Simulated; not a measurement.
{"formula": "Zr3TiZn2", "space_group": "Cmmm", "property": "orbital make-up of the electronic states", "method": {"name": "r²SCAN, with Löwdin's projections of the states", "program": "our DFT code", "known_error": "In our tests on 61 crystals, our DFT code and VASP agreed within 0.05 eV on a centre and 1 point on a share nine times in ten, but another choice of orbitals often changes a share by 10 to 60% of itself, and typically moves a centre by 0.1 eV, or by 0.3 for an early metal's d and 0.7 for a metal's p."}, "notes": ["Our DFT code projects the states on free atoms' orbitals, made orthogonal by Löwdin's method, and our own script averages over energy, so counts and shares are approximate.", "A shell's centre is the mean energy of the middle 80% of its filled states, over all its element's atoms, and its marks are the means around their 10% and 90% points. Its count includes its share of the bonds, so a formally empty shell has one too.", "In our tests against measurement (in arXiv:1505.05245 and arXiv:2007.11150), r²SCAN put the d states of Zn and Cd 1.6 to 3.2 eV too high.", "Energies are from the Fermi level, and states are counted down to −17 eV. A shell may have gaps between its marks, so its centre is a mean and needn't be a level. Weight in a distant band can pull a mark far out, and the centre too.", "Densities of states are of both spins, and are converged to about 5%, except beside narrow peaks and in dips. Those at the Fermi level are averaged over about 0.1 eV, so beside a steep edge they take in its tail.", "The rest of the states lies in shells that aren't named, such as most elements' outer s, or in no orbital, as between the atoms. Most metals' empty p shells aren't projected on, so their neighbours' counts and shares take in part of that weight.", "The remaining notes are on the crystal's structure and ground state.", "r²SCAN can give a metal moments that are too large, or that the real one lacks, and can choose the wrong order."], "values": {"filled_shells": {"Zr 4d": {"electrons_per_atom": 3.4, "centre_eV": -1.4, "lower_mark_eV": -4.0, "upper_mark_eV": -0.2}, "Ti 3d": {"electrons_per_atom": 2.9, "centre_eV": -1.04, "lower_mark_eV": -2.4, "upper_mark_eV": -0.3}, "Zn 3d": {"electrons_per_atom": 9.9, "centre_eV": -7.05, "lower_mark_eV": -7.2, "upper_mark_eV": -6.9}}, "states_at_the_fermi_level_per_eV_per_atom": 0.81, "mean_states_per_eV_per_atom_in_ranges_from_the_fermi_level": {"−1.5 to 0 eV": 1.08, "−0.3 to 0 eV": 1.1, "0 to 0.3 eV": 0.54, "0 to 1.5 eV": 0.74}, "shares_at_the_fermi_level_percent": {"Zr 4d": 64, "Ti 3d": 11, "Zn 3d": 1, "the rest": 24}, "states_at_the_fermi_level_per_eV_per_atom_of_its_element": {"Zr 4d": 1.04, "Ti 3d": 0.51, "Zn 3d": 0.018}}, "structure": {"cell": {"a": 4.721, "b": 14.506, "c": 3.366}, "sites": [["Zr", "2a", 0, 0, 0], ["Zr", "4i", 0, 0.3278, 0], ["Ti", "2c", 0.5, 0, 0.5], ["Zn", "4j", 0, 0.1586, 0.5]], "relaxed_in": "r²SCAN", "starting_structure": "a calculated one from the Alexandria database"}, "ground_state": {"method": "r²SCAN", "program": "our DFT code", "energy_above_hull_meV_per_atom": 26, "magnetic_order": "antiferromagnetic"}, "notes_on_the_results": {"notes": ["Within 1.5 eV of the Fermi level the density of states, per eV and atom and averaged over about 0.1 eV, is highest (1.31) at −0.30 eV. It stays above half of that from −2.03 to +0.08 eV, which reaches beyond those 1.5 eV. Within 1.5 eV of the Fermi level it is lowest (0.36) at +0.30 eV."]}, "run_times": {"this_property": ["Our DFT code, r²SCAN single point with density of states (12 atoms, 8×8×8 k-mesh, 15×15×15 k-mesh for the density of states, spin-polarised): 62 s on 16 vCPUs (AMD EPYC)."]}}